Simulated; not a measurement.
{"formula": "Ca2Al2Sn2O9", "space_group": "Pbcn", "property": "point defect", "of": {"defect": "Sn vacancy"}, "method": {"name": "HSE06 supercell at one k-point, with the atoms held where r²SCAN left them after a search in PBEsol, and corrected for its size", "program": "VASP 6.6.1, with our DFT code for the band gap and the permittivities, and pydefect 0.10.1 for the correction", "known_error": "This sort of defect wasn't checked systematically, but donors' levels deeper than 0.1 eV were 0.3 eV from measured ones on average, and anion vacancies' 0.5 eV; it binds localised holes less deeply than our study in r²SCAN, by up to 2 eV in the widest gaps."}, "notes": ["Charges from +4 to −4 were calculated, in a supercell of 120 atoms whose images lie 10.5 Å apart. There, at one mean-value k-point, away from Γ, VASP relaxed 93 defect structures with PBEsol, and then, with r²SCAN, the best at each charge that the defect held. A relaxation stops, often at its first step in the second functional, once it is predicted to gain under 4 meV more in the first or 8 meV in the second, and that gain is counted. One that runs out of steps may have up to 50 meV left. The size correction (after Kumagai and Oba) uses a static permittivity of 9.0 to 9.9 by axis.", "The remaining notes are on the crystal's structure and ground state.", "The gap in r²SCAN is typically 20 to 30% too narrow, by our tests."], "caution": "Some of these results are doubtful; see the notes after them.", "values": {"stable_charges": null, "transition_levels": null}, "structure": {"cell": {"a": 8.995, "b": 5.5, "c": 14.914}, "sites": [["Ca", "8d", 0.0669, 0.1376, 0.1459], ["Al", "8d", 0.1568, 0.3093, 0.5286], ["Sn", "8d", 0.1554, 0.3661, 0.834], ["O", "4c", 0, 0.4732, 0.25], ["O", "8d", 0.0146, 0.2279, 0.9259], ["O", "8d", 0.1618, 0.3089, 0.4095], ["O", "8d", 0.1674, 0.0353, 0.7723], ["O", "8d", 0.2271, 0.4199, 0.0717]], "relaxed_in": "r²SCAN", "starting_structure": "a measured one from the Crystallography Open Database"}, "ground_state": {"method": "r²SCAN", "program": "our DFT code", "energy_above_hull_meV_per_atom": 0, "magnetic_order": "none"}, "notes_on_the_results": {"notes": ["VASP then ran HSE06 on nine of the defect's structures and on the perfect cell, with the atoms held. Those are the states that were stable in r²SCAN or might become so, and the hybrid hasn't tested any other charge. The valence-band top is the perfect cell's highest level, moved by r²SCAN's step from its k-point to the true top, and the gap of 4.8 eV is HSE06's by our DFT code. These values leave out spin–orbit coupling, which hardly changes the ground state's gap.", "Its levels in HSE06 aren't settled, since not every run finished soundly.", "Counting from the valence-band top, the study from r²SCAN's energies, in the same gap, has (+2/+1) at 1.35 eV; (+1/0) at 1.98 eV; (0/−3) unsettled at 2.48 eV; (−3/−4) at 3.75 eV. That study's energy at a charge of −3 isn't plain r²SCAN's, whose self-interaction tends to spread a carrier. The trapped hole's energy is taken from its orbital, as calculated in the same structure without that carrier.", "These further numbers aren't settled. By HSE06's own states, at +4, +3, +2, +1, 0, −1, −3 and −4, (+3/+2) lies 0.12 eV above the valence-band top, (+2/+1) lies 1.70 eV above the valence-band top, (+1/0) lies 1.77 eV above the valence-band top, (0/−3) lies 2.11 eV below the conduction-band bottom and (−3/−4) lies 1.56 eV below the conduction-band bottom."]}, "run_times": {"this_property": ["Our DFT code, HSE06 single point with band energies (60 atoms, 8 k-points, bands at 1 k-point): 2.9 min on 32 vCPUs (Intel Xeon).", "Our DFT code, r²SCAN single point with band energies (60 atoms, 30 k-points, bands at 4 k-points): 17 s on 16 vCPUs (Intel Xeon).", "Our DFT code, r²SCAN DFPT Γ-point phonons, permittivity and Born charges with their ground state (60 atoms, 12 k-points, further k-points of its own for the field's response): 10 s on one H100 GPU.", "pydefect, finite-size charge corrections, 105 runs: 2 to 5 s each on 4 vCPUs, summing to 5.0 min.", "Its runs, timed or not, include those on the perfect crystal, and the semilocal search for the defect's structures."]}}